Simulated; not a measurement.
{"formula": "Rb2CrCl2F4", "space_group": "I4/mmm", "property": "refractive index and optical absorption", "method": {"name": "r²SCAN+U by independent particles, moved to HSE06's gap, without excitons, local fields, phonons or spin–orbit coupling", "program": "dft", "known_error": "We have no test on magnets, and in our tests on 54 other crystals with direct gaps over 1.2 eV, it missed the refractive index measured below the gap by 3% on average."}, "notes": ["The onsets share the error of HSE06's gap. In our tests on 44 magnetic insulators of 3d metals, HSE06 missed the measured gap, mostly an edge of absorption, by 0.7 eV on average, and was usually too wide.", "The remaining notes are on the crystal's structure and ground state.", "In our tests on five chlorides and bromides, the gap in r²SCAN with a U was up to 1.5 eV too narrow. We have tested no fluoride, whose gap may be several eV too narrow.", "r²SCAN+U can choose the wrong magnetic order, or give one to a crystal that really has none."], "caution": "Some of these results are doubtful; see the notes after them.", "structure": {"cell": {"a": 6.62, "c": 8.477}, "sites": [["Rb", "4d", 0, 0.5, 0.25], ["Cr", "2a", 0, 0, 0], ["Cl", "4e", 0, 0, 0.275], ["F", "8h", 0.1932, 0.1932, 0]], "relaxed_in": "r²SCAN+U (U = 1 eV on Cr)", "starting_structure": "a calculated one, made by putting other elements into a structure from the Materials Project or the Crystallography Open Database and relaxing it with the learned potential PET-OMat"}, "values": {"refractive_index_at_long_wavelengths": 1.64, "electronic_permittivity": 2.69, "refractive_index_at_589_nm": 1.67, "refractive_index_at_589_nm_by_polarisation": {"across c": 1.63, "along c": 1.75}, "birefringence_at_long_wavelengths": 0.099, "birefringence_at_589_nm": 0.118, "abbe_number": null, "onset_of_direct_absorption_at_1_per_μm_eV": 4.93, "onset_above_band_gap_eV": 2.28, "onset_of_direct_absorption_at_10_per_μm_eV": 5.13, "direct_absorption_at_589_nm_per_μm": 0, "efficiency_of_an_ideal_solar_cell_0.5_μm_thick_by_direct_absorption_percent": 0.8}, "ground_state": {"method": "r²SCAN+U", "program": "dft", "energy_above_hull_meV_per_atom": 61, "magnetic_order": "antiferromagnetic", "kind_of_order_is_decided_in_this_method": false}, "notes_on_the_results": {"notes": ["Every transition is moved up by 1.46 eV, which makes the least direct gap 2.65 eV, as in HSE06. That is also its band gap.", "The transition across r²SCAN+U's least direct gap is forbidden or nearly so: its Kane energy 2|p|²/m is under 0.01 eV. The first transition at that point whose mean Kane energy is 1 eV or more lies 2.89 eV higher.", "Direct absorption that is under 1 per μm, but can still matter in a thick piece, begins at the least direct gap of 2.65 eV.", "Some polarisation reaches 1 per μm at 4.91 eV, and at 5.24 eV all of them do, a spread of 0.33 eV. By axis, it is first reached at 4.91 eV across c and 5.24 eV along c. In between, the strongest absorption falls back to 0.81 per μm, at 5.07 eV.", "Up to 10 eV, the mean ε₂, smoothed by 0.1 eV, has 5 peaks, of which the lowest in energy and the most prominent are 3.0 at 5.7 eV, 3.2 at 6.2 eV, 2.1 at 7.8 eV and 2.5 at 8.8 eV.", "The mean index rises by 0.0239 from 656 to 486 nm, for an Abbe number of 28.1, which doesn't count, since the crystal absorbs at or near those wavelengths.", "Sunlight (AM1.5G) offers 4.5 mA/cm² above the band gap of 2.65 eV, of which a film 500 nm thick on a mirror, with no reflection at its front, absorbs 0.4. With only the radiative loss of a perfect absorber with that gap, a film's efficiency would be 0.8%. That is as uncertain as the absorption near the edge.", "The shift exceeds the gap that it corrects, so the strength of the absorption near the edge is uncertain. Where that absorption is strong, the index is uncertain too, even at long wavelengths. In a magnet one shift for all transitions is crude, and those within an ion's own shell, which colour many such crystals, are missing.", "The remaining notes are on the crystal's structure and ground state.", "The magnetic order is undecided, since the lowest states are too close to rank with confidence.", "The gap depends on the order: in r²SCAN+U and on the same k-points, another state, with a net moment of 2.0 μB per formula unit, has a gap that is 0.13 eV narrower."]}, "run_times": {"this_property": ["HSE06 single point (18 atoms, 32 k-points, spin-polarised): 31 s on 16 vCPUs (Intel Xeon).", "r²SCAN+U single point with independent-particle optics (18 atoms, 96 k-points, 48-point k-mesh for the optics, 155 bands, k·p interpolation between the k-points, spin-polarised): 1.9 min on 4 vCPUs (Intel Xeon).", "r²SCAN+U single point with independent-particle optics (18 atoms, 96 k-points, 1 k-point for the optics, 36 empty bands, spin-polarised): 18 s on 16 vCPUs (Intel Xeon).", "Together these used 21 vCPU-minutes."]}}